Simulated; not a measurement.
{"formula": "Ca3Zn2Al7", "space_group": "R-3m", "property": "orbital make-up of the electronic states", "method": {"name": "r²SCAN, with Löwdin's projections of the states", "program": "our DFT code", "known_error": "In our tests on 61 crystals, our DFT code and VASP agreed within 0.05 eV on a centre and 1 point on a share nine times in ten, but another choice of orbitals often changes a share by 10 to 60% of itself, and typically moves a centre by 0.1 eV, or by 0.3 for an early metal's d and 0.7 for a metal's p."}, "notes": ["Our DFT code projects the states on free atoms' orbitals, made orthogonal by Löwdin's method, and our own script averages over energy, so counts and shares are approximate.", "A shell's centre is the mean energy of the middle 80% of its filled states, over all its element's atoms, and its marks are the means around their 10% and 90% points. Its count includes its share of the bonds, so a formally empty shell has one too.", "In our tests against measurement (in arXiv:1505.05245 and arXiv:2007.11150), r²SCAN put the d states of Zn and Cd 1.6 to 3.2 eV too high.", "Energies are from the Fermi level, and states are counted down to −17 eV. A shell may have gaps between its marks, so its centre is a mean and needn't be a level. Weight in a distant band can pull a mark far out, and the centre too.", "Densities of states are of both spins, and are converged to about 5%, except beside narrow peaks and in dips. Those at the Fermi level are averaged over about 0.1 eV, so beside a steep edge they take in its tail.", "The rest of the states lies in shells that aren't named, such as most elements' outer s, or in no orbital, as between the atoms. Most metals' empty p shells aren't projected on, so their neighbours' counts and shares take in part of that weight.", "The empty d shell of Ca is projected on for the shares, and not for the counts.", "The d shell of Ca is wide enough to take in part of the neighbours' states, so its weight at the Fermi level can be too high."], "values": {"filled_shells": {"Zn 3d": {"electrons_per_atom": 9.9, "centre_eV": -8.0, "lower_mark_eV": -8.2, "upper_mark_eV": -7.7}, "Al 3p": {"electrons_per_atom": 2.7, "centre_eV": -3.18, "lower_mark_eV": -7.3, "upper_mark_eV": -0.7}}, "states_at_the_fermi_level_per_eV_per_atom": 0.35, "mean_states_per_eV_per_atom_in_ranges_from_the_fermi_level": {"−1.5 to 0 eV": 0.37, "−0.3 to 0 eV": 0.34, "0 to 0.3 eV": 0.33, "0 to 1.5 eV": 0.37}, "shares_at_the_fermi_level_percent": {"Al 3p": 49, "Ca 3d": 27, "Zn 3d": 1, "the rest": 23}, "states_at_the_fermi_level_per_eV_per_atom_of_its_element": {"Ca 3d": 0.38, "Zn 3d": 0.011, "Al 3p": 0.3}}, "structure": {"cell": {"a": 5.606, "c": 26.137}, "sites": [["Ca", "3a", 0, 0, 0], ["Ca", "6c", 0, 0, 0.1421], ["Zn", "6c", 0, 0, 0.3352], ["Al", "3b", 0, 0, 0.5], ["Al", "18h", 0.1636, 0.8364, 0.2529]], "relaxed_in": "r²SCAN", "starting_structure": "a calculated one from the Alexandria database"}, "ground_state": {"method": "r²SCAN", "program": "our DFT code", "energy_above_hull_meV_per_atom": 22, "magnetic_order": "none"}, "notes_on_the_results": {"notes": ["Within 1.5 eV of the Fermi level the density of states, per eV and atom and averaged over about 0.1 eV, is highest (0.52) at the upper end of that range. Within 1.5 eV of the Fermi level it is lowest (0.31) at +1.00 eV."]}, "run_times": {"this_property": ["Our DFT code, r²SCAN single point with density of states, 2 runs (12 atoms, 8×8×8 k-mesh, 14×14×14 k-mesh for the density of states): 19 to 20 s each on 16 vCPUs (AMD EPYC).", "Of these, the runs added for the analysis of the shells (methods run: r²SCAN) used 5.1 vCPU-minutes.", "Of these, the runs added for the analysis of the Fermi level (methods run: r²SCAN) used 5.3 vCPU-minutes.", "A calculation may also rest on runs that weren't added for it."]}}